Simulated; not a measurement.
{"formula": "K2PbNpCl8", "space_group": "P2/m", "property": "Mössbauer parameters", "of": {"nucleus": "237Np"}, "method": {"name": "r²SCAN", "program": "dft", "known_error": "In our tests its isomer shifts missed 6 measured ones by 6 mm/s on average, of a range of 92."}, "notes": ["The parameters are for atoms at rest. They are calculated with harder PAW data than usual. Velocities are for the γ ray of 59.54 keV. They are calculated without the U, on the structure and in the magnetic order that r²SCAN+U gave. The coupling is eQVzz, for the ground level's tabulated quadrupole moment Q of +3886 mb (Stone, IAEA, INDC(NDS)-0833, 2021).", "The isomer shift is against NpAl₂, from the density at the nucleus by a straight line that is fitted to the measured shifts of 6 sites. So few sites, of which only one is in a metal, make the known error itself unsure. The one of Np(VI) was missed by 16 mm/s when it was left out of the fit. We haven't compared this nucleus's calculated couplings with measured ones.", "Spin–orbit coupling is left out, which can move the gradients at and beside Pb and Np. In our tests it moved some heavy elements' by next to nothing, and Bi's in Bi₂Se₃ by over half.", "The gradients are those of the magnetic state, whose order, uneven filling of the orbitals or slight distortion can give a site a gradient or an asymmetry that the structure's symmetry forbids.", "The remaining notes are on the crystal's structure and ground state.", "The ground state's moments on neptunium are the spins alone, without the orbital moments that spin–orbit coupling brings. The real moments on neptunium, and their order, may be quite different, or they may vanish.", "r²SCAN+U can choose the wrong magnetic order, or give one to a crystal that really has none."], "caution": "The crystal's structure or ground state is in some doubt; see the notes after the results.", "structure": {"cell": {"a": 6.59, "b": 8.784, "c": 7.106, "beta": 91.76}, "sites": [["K", "2i", 0, 0.2481, 0], ["Pb", "1g", 0.5, 0, 0.5], ["Np", "1h", 0.5, 0.5, 0.5], ["Cl", "2m", 0.2474, 0, 0.1827], ["Cl", "2n", 0.276, 0.5, 0.1927], ["Cl", "4o", 0.277, 0.2789, 0.6364]], "relaxed_in": "r²SCAN+U (U = 1 eV on Np)", "starting_structure": "a calculated one from the Alexandria database"}, "values": {"sites": {"Np": {"isomer_shift_mm_per_s": -4, "quadrupole_coupling_mm_per_s": null}}}, "ground_state": {"method": "r²SCAN+U", "program": "dft", "energy_above_hull_meV_per_atom": 64, "magnetic_order": "ferromagnetic", "kind_of_order_is_decided_in_this_method": false}, "notes_on_the_results": {"notes": ["At Np the calculation gives a quadrupole coupling eQVzz of +27.20 mm/s, from Vzz = +13.9 at 90° to its shortest bond (to Cl) and η = 0.03, with Vzz in 10²¹ V/m².", "No quadrupole coupling is given as a value, since the f shell may be partly filled, and this calculation can't be relied on for which of its orbitals are filled.", "No hyperfine field is given, since at Np it usually comes mostly from the 5f electrons' orbital moment, which needs spin–orbit coupling.", "The remaining notes are on the crystal's structure and ground state.", "The magnetic order is undecided, since the lowest states are too close to rank with confidence.", "The electrons with a U may settle in several states, and this is the lowest that a search found in this cell."]}, "run_times": {"this_property": ["r²SCAN single point (12 atoms, 24 k-points, spin-polarised): 84 s on 4 vCPUs (Intel Xeon).", "r²SCAN single point (12 atoms, 96 k-points, spin-polarised): 18 s on 16 vCPUs (AMD EPYC).", "r²SCAN single point with electric field gradients (12 atoms, 96 k-points, spin-polarised, 800 eV cutoff): 82 s on 16 vCPUs (Intel Xeon).", "Together these used 32 vCPU-minutes."]}}